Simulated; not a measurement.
{"formula": "Mg14NiMnO16", "space_group": "Pmmm", "property": "electronic permittivity and Born charges", "method": {"name": "HSE06 perturbation theory, with the ions held, on the structure from r²SCAN+U (U = 2.4 eV on Ni and 1.7 eV on Mn), in its magnetic order", "program": "dft", "known_error": "In our tests of HSE06 on 15 magnetic insulators, beside four in which it gave no value or didn't finish, the electronic permittivity was typically 6% from the measured one, and no crystal's mean error was much over 10%, except in two compounds of Eu, whose values were 20 and 51% too high."}, "notes": ["The indices and the reflectance, at normal incidence, hold well below the gap and above the vibrations, and the polarisability is by Clausius and Mossotti's relation. A single permittivity is a mean over directions, and the single index and the reflectance follow from the mean electronic permittivity. The principal indices are listed lowest first, and the birefringence is their spread.", "Tensors have x along a and y in the plane of a and b, and a Born tensor is that of the atom at its site's listed position, with a row for each direction of the field. An element's sites are numbered in the structure's order.", "The structure's stability wasn't tested in HSE06.", "The remaining notes are on the crystal's structure and ground state.", "In our tests on oxides, the gap in r²SCAN with a U missed measured ones by 0.5 eV on average, and was about as often too wide as too narrow.", "r²SCAN+U can choose the wrong magnetic order, or give one to a crystal that really has none."], "caution": "The crystal's structure or ground state is in some doubt; see the notes after the results.", "structure": {"cell": {"a": 4.22, "b": 8.442, "c": 8.441}, "sites": [["Mg", "1a", 0, 0, 0], ["Mg", "1e", 0, 0.5, 0], ["Mg", "2o", 0.5, 0.2495, 0], ["Mg", "2p", 0.5, 0.2467, 0.5], ["Mg", "2s", 0.5, 0, 0.2511], ["Mg", "2t", 0.5, 0.5, 0.2481], ["Mg", "4u", 0, 0.2483, 0.2497], ["Ni", "1c", 0, 0, 0.5], ["Mn", "1g", 0, 0.5, 0.5], ["O", "1b", 0.5, 0, 0], ["O", "1d", 0.5, 0, 0.5], ["O", "1f", 0.5, 0.5, 0], ["O", "1h", 0.5, 0.5, 0.5], ["O", "2m", 0, 0.2488, 0], ["O", "2n", 0, 0.2444, 0.5], ["O", "2q", 0, 0, 0.248], ["O", "2r", 0, 0.5, 0.2431], ["O", "4v", 0.5, 0.25, 0.2508]], "relaxed_in": "r²SCAN+U (U = 2.4 eV on Ni and 1.7 eV on Mn)", "starting_structure": "a calculated one from the Materials Project"}, "values": {"electronic_permittivity": 3.23, "refractive_index": 1.8, "principal_refractive_indices": [1.777, 1.797, 1.814], "birefringence": 0.037, "reflectance_below_the_gap": 0.081, "electronic_polarisability_Å3_per_formula_unit": 30.6, "electronic_permittivity_tensor": [[3.23, 0, 0], [0, 3.29, 0], [0, 0, 3.16]], "born_charges_e": [{"site": "Mg1", "mean": 2.06, "tensor": [[1.99, 0, 0], [0, 1.99, 0], [0, 0, 2.19]]}, {"site": "Mg2", "mean": 2.03, "tensor": [[1.99, 0, 0], [0, 1.99, 0], [0, 0, 2.12]]}, {"site": "Mg3", "mean": 2.02, "tensor": [[2.0, 0, 0], [0, 2.0, 0], [0, 0, 2.06]]}, {"site": "Mg4", "mean": 2.0, "tensor": [[2.04, 0, 0], [0, 2.04, 0], [0, 0, 1.92]]}, {"site": "Mg5", "mean": 2.01, "tensor": [[2.02, 0, 0], [0, 2.0, 0], [0, 0, 2.02]]}, {"site": "Mg6", "mean": 2.01, "tensor": [[2.02, 0, 0], [0, 1.99, 0], [0, 0, 2.02]]}, {"site": "Mg7", "mean": 2.01, "tensor": [[1.99, 0, 0], [0, 2.02, -0.03], [0, -0.02, 2.02]]}, {"site": "Ni", "mean": 1.91, "tensor": [[1.99, 0, 0], [0, 1.97, 0], [0, 0, 1.79]]}, {"site": "Mn", "mean": 2.28, "tensor": [[2.34, 0, 0], [0, 2.34, 0], [0, 0, 2.16]]}, {"site": "O1", "mean": -2.04, "tensor": [[-2.0, 0, 0], [0, -2.0, 0], [0, 0, -2.11]]}, {"site": "O2", "mean": -1.99, "tensor": [[-2.53, 0, 0], [0, -1.75, 0], [0, 0, -1.69]]}, {"site": "O3", "mean": -2.03, "tensor": [[-2.0, 0, 0], [0, -1.99, 0], [0, 0, -2.1]]}, {"site": "O4", "mean": -2.11, "tensor": [[-2.56, 0, 0], [0, -1.95, 0], [0, 0, -1.82]]}, {"site": "O5", "mean": -2.03, "tensor": [[-1.99, 0, 0], [0, -2.0, 0], [0, 0, -2.11]]}, {"site": "O6", "mean": -2.04, "tensor": [[-1.85, 0, 0], [0, -2.54, 0], [0, 0, -1.75]]}, {"site": "O7", "mean": -2.01, "tensor": [[-1.9, 0, 0], [0, -1.88, 0], [0, 0, -2.24]]}, {"site": "O8", "mean": -2.06, "tensor": [[-1.96, 0, 0], [0, -1.97, 0], [0, 0, -2.25]]}, {"site": "O9", "mean": -1.99, "tensor": [[-1.99, 0, 0], [0, -1.99, 0.01], [0, 0, -1.99]]}]}, "ground_state": {"method": "r²SCAN+U", "program": "dft", "energy_above_hull_meV_per_atom": 7, "magnetic_order": "antiferromagnetic"}, "notes_on_the_results": {"notes": ["The remaining notes are on the crystal's structure and ground state.", "The lowest calculated mixture of competing phases rests on the fitted energy of Ni, with which that metal's compounds are usually off by 0.1 eV for each of its atoms, and seldom by over 0.3. Alloys and other metal-rich compounds of Ni are left out in r²SCAN+U, and one of them might lower the mixture."]}, "run_times": {"this_property": ["HSE06 single point (64 atoms, 3×3×3 k-mesh, spin-polarised): 3.2 min on 16 vCPUs (Intel Xeon).", "HSE06 DFPT permittivity and Born charges with their ground state (64 atoms, 3×3×3 k-mesh, further k-points of its own for the field's response, spin-polarised): 30 min on 32 vCPUs (Intel Xeon).", "Together these used 17 vCPU-hours."]}}